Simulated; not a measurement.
{"formula": "GaSnON", "space_group": "Pca2_1", "property": "refractive index and optical absorption", "method": {"name": "r²SCAN+rVV10 by independent particles, moved to HSE06's gap, without excitons, local fields, phonons or spin–orbit coupling", "program": "dft", "known_error": "In our tests on 54 crystals with direct gaps over 1.2 eV, it missed the refractive index measured below the gap by 3% on average, while Abbe numbers were about a quarter too high, and absorption near the edge was often only half the measured."}, "notes": ["Local fields would lower the index and the absorption most for light polarised perpendicular to its layers. In our tests on four layered semiconductors, that index less the one within the layers was 0.2 to 0.6 too high, so a large birefringence may be half the real one, and a small one many times too small or of the wrong sign.", "The onsets share the error of HSE06's gap. In our tests on 150 semiconductors to which it gave 1 to 4 eV, HSE06 missed the measured gap by 0.3 eV on average, and was up to about 1 eV too narrow in ionic ones.", "The remaining notes are on the crystal's structure and ground state.", "The gap in r²SCAN+rVV10 is typically 20 to 30% too narrow, by our tests."], "values": {"refractive_index_at_long_wavelengths": 2.34, "electronic_permittivity": 5.45, "refractive_index_at_589_nm": 2.49, "refractive_index_at_589_nm_by_polarisation": {"along a": 2.49, "along b": 2.48, "along c": 2.49}, "birefringence_at_long_wavelengths": 0.01, "birefringence_at_589_nm": 0.005, "abbe_number": null, "onset_of_direct_absorption_at_1_per_μm_eV": 3.27, "onset_above_band_gap_eV": 0.57, "onset_of_direct_absorption_at_10_per_μm_eV": 3.57, "direct_absorption_at_589_nm_per_μm": 0, "efficiency_of_an_ideal_solar_cell_0.5_μm_thick_by_direct_absorption_percent": 2.8}, "structure": {"cell": {"a": 5.531, "b": 8.757, "c": 5.156}, "sites": [["Ga", "4a", 0.0777, 0.0803, 0], ["Sn", "4a", 0.0429, 0.6787, 0.0132], ["O", "4a", 0.1057, 0.7534, 0.6279], ["N", "4a", 0.0955, 0.0962, 0.6267]], "relaxed_in": "r²SCAN+rVV10", "starting_structure": "a calculated one from the Open Quantum Materials Database"}, "ground_state": {"method": "r²SCAN+rVV10", "program": "dft", "energy_above_hull_meV_per_atom": 76, "magnetic_order": "none"}, "notes_on_the_results": {"notes": ["Every transition is moved up by 0.50 eV, which makes the least direct gap 2.70 eV, as in HSE06. That is also its band gap.", "The transition across r²SCAN+rVV10's least direct gap, at Γ, is weak: its Kane energy 2|p|²/m is 0.02 eV, as a mean over polarisations (0.00 along a, 0.00 along b and 0.07 along c). The first transition at that point whose mean Kane energy is 1 eV or more lies 0.54 eV higher.", "Direct absorption that is under 1 per μm, but can still matter in a thick piece, begins at the least direct gap of 2.70 eV.", "Some polarisation reaches 1 per μm at 3.23 eV, and at 3.49 eV all of them do, a spread of 0.26 eV. By axis, it is first reached at 3.49 eV along a, 3.23 eV along b and 3.49 eV along c.", "Up to 10 eV, the mean ε₂, smoothed by 0.1 eV, has peaks of 9.9 at 4.0 eV and 5.0 at 7.9 eV.", "The mean index rises by 0.1405 from 656 to 486 nm, for an Abbe number of 10.6, which doesn't count, since the crystal absorbs at or near those wavelengths.", "Sunlight (AM1.5G) offers 4.0 mA/cm² above the band gap of 2.70 eV, of which a film 500 nm thick on a mirror, with no reflection at its front, absorbs 1.3. With only the radiative loss of a perfect absorber with that gap, a film's efficiency would be 2.8%."]}, "run_times": {"this_property": ["HSE06 single point with band energies (16 atoms, 54 k-points, bands at 5 k-points): 29 s on 16 vCPUs (AMD EPYC).", "r²SCAN+rVV10 single point with independent-particle optics (16 atoms, 64 k-points, 128 bands, k·p interpolation between the k-points): 79 s on 4 vCPUs (AMD EPYC).", "r²SCAN+rVV10 single point with independent-particle optics (16 atoms, 64 k-points, 1 k-point for the optics, 24 empty bands): 40 s on 4 vCPUs (AMD EPYC).", "Together these used 16 vCPU-minutes."]}}